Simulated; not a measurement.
{"formula": "Sc3TaIr4", "space_group": "I4/mmm", "property": "optical response and colour of a metal", "method": {"name": "r²SCAN", "program": "dft", "known_error": "In our tests on 21 metals, its reflectance near 633 nm missed the measured one by 4 percentage points in the median, but by 19 to 28 in copper, TiN and AuAl₂, and in an earlier test by 38 in VN."}, "notes": ["The spectrum is that of independent particles, without local fields or spin–orbit coupling. The free electrons' damping isn't calculated, but taken as 0.1 eV. The transitions between bands are smeared by 0.1 eV, and their lifetimes, which would smooth peaks and dips, are left out.", "A reflectance is a flat surface's at normal incidence, and the colour is that of its mirror reflection in daylight. They and ε are means over polarisations. The film is free-standing and has that mean ε, and the sunlight is AM1.5G. The sphere is far smaller than the wavelength, and a value for a range is a mean over photon energy. The dip is the lowest clear local minimum from 390 to 750 nm, and its place is only rough.", "The lowest plasmon is taken as the first energy at which ε₁ rises through zero with an ε₂ under 2, or under 5 if that zero is sharp. The strongest peak of energy loss can lie far higher. Over 8 eV ε₁ often grazes zero, so the plasmon can be many eV wide, and another zero could have counted. Its energy hasn't been tested against measurement."], "values": {"unscreened_plasma_energy_of_free_electrons_eV": 5.43, "least_unscreened_plasma_energy_over_polarisations_eV": 2.58, "polarisation_of_plasmon_and_onset": "across c", "lowest_plasmon_eV": 13.22, "interband_onset_eV": null, "reflectance_percent": {"450 nm": 39, "550 nm": 42, "633 nm": 51, "650 nm": 53}, "permittivity_at_633_nm": {"ε1": -1.7, "ε2": 15}, "dip_in_reflectance": {"wavelength_nm": 490, "reflectance_percent": 38}, "interband_ε2": {"0.5 eV": 54, "0.75 eV": 31, "1 eV": 20, "1.25 eV": 19, "1.5 eV": 18, "2 eV": 14, "3 eV": 13, "5 eV": 16}, "plasmonic_quality_−ε1/ε2_at_633_nm": 0.12, "colour_CIELAB": {"L*": 71, "a*": 6, "b*": 5, "C*": 8}, "sunlight_absorbed_by_an_opaque_piece_percent": 41, "daylight_through_a_10_nm_film_percent": 34, "width_of_hyperbolic_range_eV": 0.0, "absorption_of_a_small_sphere_in_water_um2_per_um3": {"400 to 700 nm": 16, "700 to 1350 nm": 5.6}, "mean_interband_ε2_from_800_to_2500_nm": 27}, "structure": {"cell": {"a": 4.63, "c": 12.358}, "sites": [["Sc", "2a", 0, 0, 0], ["Sc", "4e", 0, 0, 0.2488], ["Ta", "2b", 0, 0, 0.5], ["Ir", "8g", 0, 0.5, 0.1212]], "relaxed_in": "r²SCAN", "starting_structure": "a calculated one from the Alexandria database"}, "ground_state": {"method": "r²SCAN", "program": "dft", "energy_above_hull_meV_per_atom": 73, "magnetic_order": "none"}, "notes_on_the_results": {"notes": ["The free electrons' plasma energy is 5.43 eV (6.4 across c and 2.6 along c). The plasmon is given for light polarised across c, where the crystal conducts best. That polarisation's ε₁ first rises through zero at 2.13 eV, but with an ε₂ of 8.8 that is too damped to count as a plasmon. The lowest zero that is sharp, or has little loss, is the plasmon at 13.22 eV.", "Up to 8 eV, the mean ε₂ of the transitions between bands has a local peak of 20 at 4.3 eV. For light polarised across c, the ε₂ of the transitions between bands is already over 1 at 0.3 eV, the lowest energy that is looked at, so no onset is given. A clear window, in which it stays under 1 just above the plasmon, is looked for only where the plasmon lies under 5 eV.", "At 633 nm, by axis, ε is −2.4 + 9.3i across c and −0.44 + 25i along c. Depending on the polarisation, it reflects 47% across c and 58% along c, a contrast of 10 points by the unrounded values.", "Between 0.5 and 5 eV, a small sphere of it in water absorbs with its most prominent peak at 2.09 eV, where its cross-section for each volume is 18 μm² per μm³ and ε is −0.56 + 8.9i for the polarisation that absorbs most. By 5 eV that cross-section has risen further, to 34. The sphere's plasmon needs ε₁ near −3.5 and a small ε₂.", "From 0.41 eV to 1.81 eV, ε₁ is negative for one polarisation and positive for another, and that is the widest of several such stretches. But to count as hyperbolic it has to be larger in size than ε₂ in both, and no such range is 0.05 eV wide. Within that stretch it comes nearest at 1.32 eV, where ε is −19 + 15i across c and 17 + 29i along c."]}, "run_times": {"this_property": ["r²SCAN single point with independent-particle optics (8 atoms, 512 k-points, 140 bands, k·p interpolation between the k-points): 2.6 min on 4 vCPUs (AMD EPYC)."]}}